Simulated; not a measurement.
{"formula": "Ag4PdF5", "space_group": "I4/m", "property": "a calculation that gave no result", "of": {"calculation": "magnetocrystalline anisotropy", "settings": {"functional": "r2SCAN", "self-consistent": false}}, "method": {"name": "magnetocrystalline anisotropy, for the crystal as relaxed in r²SCAN", "program": "dft"}, "notes": ["The remaining notes are on the crystal's structure and ground state.", "Without a U, r²SCAN can turn an insulating oxide or halide with moments into a metal.", "r²SCAN can give a metal moments that are too large, or that the real one lacks, and can choose the wrong order."], "caution": "The crystal's structure or ground state is in some doubt; see the notes after the results.", "structure": {"cell": {"a": 8.42, "c": 4.142}, "sites": [["Ag", "8h", 0.1434, 0.4113, 0], ["Pd", "2a", 0, 0, 0], ["F", "2b", 0, 0, 0.5], ["F", "8h", 0.1354, 0.781, 0]], "relaxed_in": "r²SCAN", "starting_structure": "a calculated one from the Alexandria database"}, "ground_state": {"method": "r²SCAN", "program": "dft", "energy_above_hull_meV_per_atom": 38, "magnetic_order": "antiferromagnetic"}, "notes_on_the_results": {"notes": ["The anisotropy is not settled, since the spins' response to spin–orbit coupling could not be solved.", "The remaining notes are on the crystal's structure and ground state.", "Against the structure on which the magnetic orders were first compared, the lowest one's relaxation strains the crystal by up to 2.8% and shifts atoms by up to 0.09 Å."]}, "run_times": {"this_calculation": ["r²SCAN single point with force-theorem magnetic anisotropy, stopped by an error (20 atoms, 144 k-points, spin-polarised): 2.0 min on 16 vCPUs (AMD EPYC)."]}}